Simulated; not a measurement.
{"formula": "KHfH2Cl8", "space_group": "P-1", "property": "refractive index and optical absorption", "method": {"name": "r²SCAN+rVV10 by independent particles, moved to HSE06's gap, without excitons, local fields, phonons or spin–orbit coupling", "program": "dft", "known_error": "We have no test on magnets, and in our tests on 54 other crystals with direct gaps over 1.2 eV, it missed the refractive index measured below the gap by 3% on average."}, "notes": ["In a magnet one shift for all transitions is crude, and those within an ion's own shell, which colour many such crystals, are missing. Local fields would lower the index and the absorption most for light polarised perpendicular to its layers. In our tests on four layered semiconductors, that index less the one within the layers was 0.2 to 0.6 too high, so a large birefringence may be half the real one, and a small one many times too small or of the wrong sign.", "The onsets share the error of HSE06's gap. We have no test on such magnets, and in our tests on 44 magnetic insulators of 3d metals HSE06 missed the measured gap by 0.7 eV on average.", "Coordinates of k are in the reciprocal axes of the conventional cell.", "The remaining notes are on the crystal's structure and ground state.", "Where the moments lie on non-metals, the gap in r²SCAN+rVV10 can be far narrower than a hybrid functional's.", "r²SCAN+rVV10 can choose the wrong magnetic order, or give one to a crystal that really has none."], "caution": "The crystal's structure or ground state is in some doubt; see the notes after the results.", "values": {"refractive_index_at_long_wavelengths": 1.8, "electronic_permittivity": 3.23, "refractive_index_at_589_nm": 2.1, "refractive_index_at_589_nm_by_polarisation": {"at 17° from c": 1.7, "at 21° from b": 1.8, "at 31° from a": 2.68}, "birefringence_at_long_wavelengths": 0.318, "birefringence_at_589_nm": 0.977, "abbe_number": null, "onset_of_direct_absorption_at_1_per_μm_eV": 2.0, "onset_above_band_gap_eV": 0.06, "onset_of_direct_absorption_at_10_per_μm_eV": 2.37, "direct_absorption_at_589_nm_per_μm": 4.9, "efficiency_of_an_ideal_solar_cell_0.5_μm_thick_by_direct_absorption_percent": 21.7}, "structure": {"cell": {"a": 6.137, "b": 7.686, "c": 7.29, "alpha": 69.99, "beta": 83.73, "gamma": 80.72}, "sites": [["K", "1a", 0, 0, 0], ["Hf", "1g", 0, 0.5, 0.5], ["H", "2i", 0.3186, 0.3139, 0.122], ["Cl", "2i", 0.1399, 0.5686, 0.159], ["Cl", "2i", 0.1622, 0.1792, 0.5667], ["Cl", "2i", 0.3418, 0.5911, 0.5819], ["Cl", "2i", 0.41, 0.1544, 0.1042]], "relaxed_in": "r²SCAN+rVV10", "starting_structure": "a calculated one from the Alexandria database"}, "ground_state": {"method": "r²SCAN+rVV10", "program": "dft", "energy_above_hull_meV_per_atom": 86, "magnetic_order": "ferromagnetic", "kind_of_order_is_decided_in_this_method": false}, "notes_on_the_results": {"notes": ["Every transition is moved up by 0.89 eV, which makes the least direct gap 1.99 eV, as in HSE06. The band gap in HSE06 is 1.94 eV, and without a phonon or the flip of a spin nothing is absorbed between the two.", "The transition across r²SCAN+rVV10's least direct gap, at a point near k = (−0.32, 0.28, 0.3), is weak: its Kane energy 2|p|²/m is 0.03 eV, as a mean over polarisations. No transition at that point up to 3.0 eV higher has a mean Kane energy of 1 eV.", "Some polarisation reaches 1 per μm at 1.99 eV, and at 2.85 eV all of them do, a spread of 0.86 eV. The first polarisation lies at 57° from a and the last at 24° from b, 80° apart.", "Up to 9 eV, the mean ε₂, smoothed by 0.1 eV, has peaks of 2.1 at 2.6 eV, 0.76 at 4.7 eV and 4.1 at 6.2 eV.", "Light of 589 nm lies above the direct gap, so the index there is the real part of a complex one, which we haven't tested and which can change fast with the wavelength. The mean index doesn't rise from 656 nm to 486, where it is 2.00 and 1.83, so it has no Abbe number.", "Sunlight (AM1.5G) offers 16.0 mA/cm² above the band gap of 1.94 eV, of which a film 500 nm thick on a mirror, with no reflection at its front, absorbs 14.4 by direct transitions. With only the radiative loss of a perfect absorber with that gap, a film's efficiency would be 21.7%.", "The remaining notes are on the crystal's structure and ground state.", "The crystal's relaxation moved far from the starting structure.", "The magnetic order is undecided, since the lowest states are too close to rank with confidence."]}, "run_times": {"this_property": ["HSE06 single point with band energies (12 atoms, 24 k-points, bands at 6 k-points, spin-polarised): 42 s on 16 vCPUs (Intel Xeon).", "r²SCAN+rVV10 single point with independent-particle optics (12 atoms, 140 k-points, 110 bands, k·p interpolation between the k-points, spin-polarised): 72 s on 16 vCPUs (Intel Xeon).", "r²SCAN+rVV10 single point with independent-particle optics (12 atoms, 140 k-points, 1 k-point for the optics, 24 empty bands, spin-polarised): 82 s on 16 vCPUs (Intel Xeon).", "Together these used 52 vCPU-minutes."]}}